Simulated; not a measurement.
{"material": "Zn₀.₃₇₅Cd₀.₆₂₅S₀.₆₈₇₅Te₀.₃₁₂₅/InP on InP(110)", "family": "junctions between semiconductors of different families", "design": {"substrate": "InP", "face": "110", "first": "Zn0.375Cd0.625S0.6875Te0.3125", "second": "InP"}, "junction": "Zn₀.₃₇₅Cd₀.₆₂₅S₀.₆₈₇₅Te₀.₃₁₂₅/InP on InP(110)", "substrate": "InP", "face": "110", "method": "VASP. Each layer is strained to the substrate's lattice and relaxed in r²SCAN+rVV10. Its band edges are HSE06's, plus the shift that spin–orbit coupling gives the valence edge in r²SCAN. A superlattice of the two, relaxed in r²SCAN, lines them up. An alloy's conduction edge is the centre of its lowest unfolded valley. Its valence edge comes from the centre of its cell's three top levels, split again by the standard three-band formula, with its parents' calculated splitting under this strain and the cell's own strength of spin–orbit coupling.", "check_against_measurements": {"summary": "Against 14 measured junctions between families, the barrier for holes missed by 0.38 eV on average and by up to 0.75. Ten have germanium or its tin alloy as one side, six of them from one laboratory, and all ten steps came out too large in size. Only two join a III–V to a II–VI, and both came out about 0.2 eV too small. The other two, with silicon and copper chloride, came out 0.6 eV too small, and silicon-rich layers were left out of these rules after that was seen. Ten were measured on (001), where the offset depends on the interface's make-up, and all were calculated on (110). Barriers for electrons missed by 0.34 on average, their changes were no better than predicting none, and the gaps weren't scored.", "properties": {"barrier for holes": {"bar": "missed, with values 0.38 eV off on average against a bar of 0.34, though its error in a change is 0.17 where predicting no change has 0.49", "least_change_taken_as_resolved": "0.65 eV"}}, "failed": {"barrier for electrons": "an error in a change of 0.34 eV, against a bar of 0.17 and 0.33 for predicting no change"}}, "limits": "The atoms are at rest and the interfaces abrupt. Each layer is taken as coherent and uniform, whether or not it could be grown so. This method's gaps are mostly too small, by up to about 0.3 eV in cubic III–V compounds, 0.5 in cubic II–VI ones and 0.9 in ZnO, so it can close a narrow gap that is really open. Real interfaces between families mix and dope each other, which is left out. Against the centre of the top levels in cells of 256 atoms, in r²SCAN without spin–orbit coupling, an alloy's valence edge was mostly within 0.04 eV, but up to 0.12 too low in alloys of very unlike anions, whose highest, partly localised level lay up to 0.18 above it. The small cell also mixes the valleys, so the conduction edge can lie 0.3 eV above the cell's lowest level, and is then uncertain by about 0.1.", "definition": "A barrier is the step in energy that a carrier meets in passing from the first layer into the second, as the mean of the superlattice's two interfaces. For electrons it is the second layer's conduction edge less the first's, and for holes the first layer's valence edge less the second's.", "barriers_eV": {"HSE06": {"electrons": -0.007, "holes": -0.225}, "HSE06 with spin–orbit coupling": {"electrons": -0.007, "holes": -0.106}}, "alignment_as_calculated": "of type I, with both carriers in the second layer, though its smaller barrier is near enough to zero for the method's error to change the type", "first_layer": {"material": "Zn0.375Cd0.625S0.6875Te0.3125", "cell": "one special quasirandom structure of 32 atoms", "unstrained_a_by_Vegards_law_A": 5.892, "mean_strain_in_plane_percent": -0.12, "strain_along_growth_axis_percent": -0.15, "mean_tensile_stress_in_plane_GPa": -0.2, "mean_bond_lengths_A": {"Cd–S": 2.549, "Cd–Te": 2.77, "Zn–S": 2.378, "Zn–Te": 2.617}, "band_gap_eV": {"HSE06": 1.644, "HSE06 with spin–orbit coupling": 1.497}, "HSE06_valleys_above_conduction_edge_eV": {"Γ": [0.0], "L": [1.54, 1.51, 1.53, 1.46], "X": [1.87, 1.87, 1.84], "Δ": [1.99, 1.99, 1.93]}, "splitting_of_top_two_valence_bands_from_its_parents_under_this_strain_eV": 0.007, "small_cells_own_highest_level_above_the_valence_edge_eV": 0.171, "structure_before_relaxing": {"cell_A": [[8.323, 0.0, 0.0], [0.0, 11.77, 0.0], [0.0, 0.0, 8.338]], "symbols": ["Zn", "Te", "Zn", "S", "Cd", "S", "Zn", "Te", "Zn", "S", "Cd", "Te", "Zn", "S", "Cd", "S", "Cd", "Te", "Cd", "S", "Cd", "Te", "Cd", "S", "Zn", "S", "Cd", "S", "Cd", "S", "Cd", "S"], "positions_A": [[0.0, 0.0, 1.042], [0.0, 1.471, 3.127], [2.081, 2.942, 3.127], [2.081, 4.414, 1.042], [0.0, 0.0, 5.212], [0.0, 1.471, 7.296], [2.081, 2.942, 7.296], [2.081, 4.414, 5.212], [0.0, 5.885, 1.042], [0.0, 7.356, 3.127], [2.081, 8.828, 3.127], [2.081, 10.299, 1.042], [0.0, 5.885, 5.212], [0.0, 7.356, 7.296], [2.081, 8.828, 7.296], [2.081, 10.299, 5.212], [4.161, 0.0, 1.042], [4.161, 1.471, 3.127], [6.242, 2.942, 3.127], [6.242, 4.414, 1.042], [4.161, 0.0, 5.212], [4.161, 1.471, 7.296], [6.242, 2.942, 7.296], [6.242, 4.414, 5.212], [4.161, 5.885, 1.042], [4.161, 7.356, 3.127], [6.242, 8.828, 3.127], [6.242, 10.299, 1.042], [4.161, 5.885, 5.212], [4.161, 7.356, 7.296], [6.242, 8.828, 7.296], [6.242, 10.299, 5.212]]}, "structure_after_relaxing": {"cell_A": [[8.323, 0.0, 0.0], [0.0, 11.77, 0.0], [0.0, 0.0, 8.32]], "symbols": ["Zn", "Te", "Zn", "S", "Cd", "S", "Zn", "Te", "Zn", "S", "Cd", "Te", "Zn", "S", "Cd", "S", "Cd", "Te", "Cd", "S", "Cd", "Te", "Cd", "S", "Zn", "S", "Cd", "S", "Cd", "S", "Cd", "S"], "positions_A": [[-0.136, 0.057, 0.89], [0.004, 1.503, 3.04], [2.007, 3.156, 2.889], [2.038, 4.561, 1.003], [0.032, -0.079, 5.355], [0.054, 1.524, 7.396], [1.891, 3.02, 7.496], [1.936, 4.409, 5.22], [0.012, 5.893, 1.036], [-0.042, 7.113, 3.102], [2.036, 8.563, 3.182], [1.969, 10.279, 1.018], [-0.104, 6.006, 5.201], [-0.036, 7.116, 7.297], [2.051, 8.536, 7.212], [2.035, 10.088, 5.214], [4.366, -0.11, 1.047], [4.104, 1.644, 3.15], [6.271, 3.352, 3.112], [6.253, 4.75, 1.009], [4.127, -0.251, 5.208], [4.108, 1.64, 7.26], [6.415, 3.176, 7.326], [6.369, 4.652, 5.259], [4.141, 5.892, 1.02], [4.208, 7.24, 2.972], [6.312, 8.741, 3.054], [6.446, 10.267, 0.997], [4.227, 5.966, 5.204], [4.204, 7.236, 7.421], [6.291, 8.697, 7.32], [6.281, 10.144, 5.21]]}}, "second_layer": {"material": "InP", "cell": "four atoms", "unstrained_a_by_Vegards_law_A": 5.885, "mean_strain_in_plane_percent": 0.0, "strain_along_growth_axis_percent": -0.0, "mean_tensile_stress_in_plane_GPa": -0.0, "mean_bond_lengths_A": {"In–P": 2.548}, "band_gap_eV": {"HSE06": 1.411, "HSE06 with spin–orbit coupling": 1.384}, "HSE06_valleys_above_conduction_edge_eV": {"Γ": [0.0], "L": [0.81, 0.81, 0.81, 0.81], "X": [0.97, 0.97, 0.97], "Δ": [1.04, 1.04, 1.04]}, "r2SCAN_splitting_of_top_two_valence_bands_eV": 0.0, "structure_before_relaxing": {"cell_A": [[4.161, 0.0, 0.0], [0.0, 5.885, 0.0], [0.0, 0.0, 4.161]], "symbols": ["In", "P", "In", "P"], "positions_A": [[0.0, 0.0, 1.04], [0.0, 1.471, 3.121], [2.081, 2.942, 3.121], [2.081, 4.414, 1.04]]}, "structure_after_relaxing": {"cell_A": [[4.161, 0.0, 0.0], [0.0, 5.885, 0.0], [0.0, 0.0, 4.161]], "symbols": ["In", "P", "In", "P"], "positions_A": [[0.0, 0.0, 1.04], [0.0, 1.471, 3.121], [2.081, 2.942, 3.121], [2.081, 4.414, 1.04]]}}, "superlattice_before_relaxing": {"cell_A": [[8.323, 0.0, 0.0], [0.0, 11.77, 0.0], [0.0, 0.0, 33.285]], "symbols": ["Zn", "Te", "Zn", "S", "Cd", "S", "Zn", "Te", "Zn", "S", "Cd", "Te", "Zn", "S", "Cd", "S", "Cd", "Te", "Cd", "S", "Cd", "Te", "Cd", "S", "Zn", "S", "Cd", "S", "Cd", "S", "Cd", "S", "Zn", "Te", "Zn", "S", "Cd", "S", "Zn", "Te", "Zn", "S", "Cd", "Te", "Zn", "S", "Cd", "S", "Cd", "Te", "Cd", "S", "Cd", "Te", "Cd", "S", "Zn", "S", "Cd", "S", "Cd", "S", "Cd", "S", "In", "P", "In", "P", "In", "P", "In", "P", "In", "P", "In", "P", "In", "P", "In", "P", "In", "P", "In", "P", "In", "P", "In", "P", "In", "P", "In", "P", "In", "P", "In", "P", "In", "P", "In", "P", "In", "P", "In", "P", "In", "P", "In", "P", "In", "P", "In", "P", "In", "P", "In", "P", "In", "P", "In", "P", "In", "P", "In", "P", "In", "P", "In", "P"], "positions_A": [[8.187, 0.057, 0.89], [0.004, 1.503, 3.04], [2.007, 3.156, 2.889], [2.038, 4.561, 1.003], [0.032, 11.691, 5.355], [0.054, 1.524, 7.396], [1.891, 3.02, 7.496], [1.936, 4.409, 5.22], [0.012, 5.893, 1.036], [8.281, 7.113, 3.102], [2.036, 8.563, 3.182], [1.969, 10.279, 1.018], [8.219, 6.006, 5.201], [8.287, 7.116, 7.297], [2.051, 8.536, 7.212], [2.035, 10.088, 5.214], [4.366, 11.66, 1.047], [4.104, 1.644, 3.15], [6.271, 3.352, 3.112], [6.253, 4.75, 1.009], [4.127, 11.519, 5.208], [4.108, 1.64, 7.26], [6.415, 3.176, 7.326], [6.369, 4.652, 5.259], [4.141, 5.892, 1.02], [4.208, 7.24, 2.972], [6.312, 8.741, 3.054], [6.446, 10.267, 0.997], [4.227, 5.966, 5.204], [4.204, 7.236, 7.421], [6.291, 8.697, 7.32], [6.281, 10.144, 5.21], [8.187, 0.057, 9.21], [0.004, 1.503, 11.36], [2.007, 3.156, 11.209], [2.038, 4.561, 9.323], [0.032, 11.691, 13.675], [0.054, 1.524, 15.716], [1.891, 3.02, 15.816], [1.936, 4.409, 13.54], [0.012, 5.893, 9.356], [8.281, 7.113, 11.422], [2.036, 8.563, 11.502], [1.969, 10.279, 9.338], [8.219, 6.006, 13.521], [8.287, 7.116, 15.617], [2.051, 8.536, 15.532], [2.035, 10.088, 13.534], [4.366, 11.66, 9.367], [4.104, 1.644, 11.47], [6.271, 3.352, 11.432], [6.253, 4.75, 9.329], [4.127, 11.519, 13.528], [4.108, 1.64, 15.58], [6.415, 3.176, 15.646], [6.369, 4.652, 13.579], [4.141, 5.892, 9.34], [4.208, 7.24, 11.292], [6.312, 8.741, 11.374], [6.446, 10.267, 9.317], [4.227, 5.966, 13.524], [4.204, 7.236, 15.741], [6.291, 8.697, 15.64], [6.281, 10.144, 13.53], [0.0, 0.0, 17.68], [0.0, 1.471, 19.761], [2.081, 2.942, 19.761], [2.081, 4.414, 17.68], [0.0, 0.0, 21.842], [0.0, 1.471, 23.922], [2.081, 2.942, 23.922], [2.081, 4.414, 21.842], [0.0, 0.0, 26.003], [0.0, 1.471, 28.084], [2.081, 2.942, 28.084], [2.081, 4.414, 26.003], [0.0, 0.0, 30.164], [0.0, 1.471, 32.245], [2.081, 2.942, 32.245], [2.081, 4.414, 30.164], [0.0, 5.885, 17.68], [0.0, 7.356, 19.761], [2.081, 8.828, 19.761], [2.081, 10.299, 17.68], [0.0, 5.885, 21.842], [0.0, 7.356, 23.922], [2.081, 8.828, 23.922], [2.081, 10.299, 21.842], [0.0, 5.885, 26.003], [0.0, 7.356, 28.084], [2.081, 8.828, 28.084], [2.081, 10.299, 26.003], [0.0, 5.885, 30.164], [0.0, 7.356, 32.245], [2.081, 8.828, 32.245], [2.081, 10.299, 30.164], [4.161, 0.0, 17.68], [4.161, 1.471, 19.761], [6.242, 2.942, 19.761], [6.242, 4.414, 17.68], [4.161, 0.0, 21.842], [4.161, 1.471, 23.922], [6.242, 2.942, 23.922], [6.242, 4.414, 21.842], [4.161, 0.0, 26.003], [4.161, 1.471, 28.084], [6.242, 2.942, 28.084], [6.242, 4.414, 26.003], [4.161, 0.0, 30.164], [4.161, 1.471, 32.245], [6.242, 2.942, 32.245], [6.242, 4.414, 30.164], [4.161, 5.885, 17.68], [4.161, 7.356, 19.761], [6.242, 8.828, 19.761], [6.242, 10.299, 17.68], [4.161, 5.885, 21.842], [4.161, 7.356, 23.922], [6.242, 8.828, 23.922], [6.242, 10.299, 21.842], [4.161, 5.885, 26.003], [4.161, 7.356, 28.084], [6.242, 8.828, 28.084], [6.242, 10.299, 26.003], [4.161, 5.885, 30.164], [4.161, 7.356, 32.245], [6.242, 8.828, 32.245], [6.242, 10.299, 30.164]]}, "superlattice_after_relaxing": {"cell_A": [[8.323, 0.0, 0.0], [0.0, 11.77, 0.0], [0.0, 0.0, 33.285]], "symbols": ["Zn", "Te", "Zn", "S", "Cd", "S", "Zn", "Te", "Zn", "S", "Cd", "Te", "Zn", "S", "Cd", "S", "Cd", "Te", "Cd", "S", "Cd", "Te", "Cd", "S", "Zn", "S", "Cd", "S", "Cd", "S", "Cd", "S", "Zn", "Te", "Zn", "S", "Cd", "S", "Zn", "Te", "Zn", "S", "Cd", "Te", "Zn", "S", "Cd", "S", "Cd", "Te", "Cd", "S", "Cd", "Te", "Cd", "S", "Zn", "S", "Cd", "S", "Cd", "S", "Cd", "S", "In", "P", "In", "P", "In", "P", "In", "P", "In", "P", "In", "P", "In", "P", "In", "P", "In", "P", "In", "P", "In", "P", "In", "P", "In", "P", "In", "P", "In", "P", "In", "P", "In", "P", "In", "P", "In", "P", "In", "P", "In", "P", "In", "P", "In", "P", "In", "P", "In", "P", "In", "P", "In", "P", "In", "P", "In", "P", "In", "P", "In", "P", "In", "P"], "positions_A": [[8.161, 0.011, 0.836], [0.007, 1.438, 3.022], [2.014, 3.089, 2.906], [2.075, 4.554, 1.062], [0.042, 11.644, 5.342], [0.051, 1.467, 7.382], [1.889, 2.958, 7.481], [1.925, 4.354, 5.217], [0.015, 5.901, 1.013], [8.261, 7.068, 3.111], [2.041, 8.485, 3.168], [2.004, 10.303, 1.061], [8.215, 5.962, 5.202], [8.284, 7.082, 7.283], [2.05, 8.509, 7.213], [2.036, 10.031, 5.19], [4.366, 11.791, 0.821], [4.119, 1.585, 3.083], [6.283, 3.298, 3.086], [6.242, 4.658, 0.931], [4.123, 11.474, 5.153], [4.098, 1.575, 7.227], [6.406, 3.109, 7.298], [6.371, 4.592, 5.234], [4.153, 5.927, 0.983], [4.22, 7.181, 2.991], [6.294, 8.704, 3.055], [6.379, 10.241, 0.988], [4.223, 5.892, 5.212], [4.196, 7.191, 7.404], [6.278, 8.654, 7.291], [6.281, 10.11, 5.194], [8.188, 0.001, 9.194], [0.002, 1.48, 11.324], [2.005, 3.13, 11.18], [2.036, 4.513, 9.288], [0.035, 11.616, 13.591], [0.09, 1.427, 15.646], [1.902, 2.944, 15.736], [1.937, 4.377, 13.502], [0.003, 5.836, 9.322], [8.275, 7.054, 11.379], [2.029, 8.497, 11.508], [1.973, 10.234, 9.353], [8.223, 5.99, 13.498], [8.301, 7.25, 15.512], [2.049, 8.771, 15.744], [2.031, 10.025, 13.535], [4.362, 11.64, 9.37], [4.104, 1.623, 11.483], [6.275, 3.334, 11.425], [6.246, 4.693, 9.295], [4.126, 11.429, 13.475], [4.097, 1.489, 15.586], [6.419, 3.065, 15.608], [6.369, 4.62, 13.585], [4.138, 5.838, 9.314], [4.202, 7.184, 11.254], [6.306, 8.675, 11.315], [6.433, 10.231, 9.284], [4.223, 5.941, 13.499], [4.172, 7.331, 15.641], [6.266, 8.822, 15.667], [6.284, 10.095, 13.44], [0.013, 0.013, 17.788], [0.001, 1.55, 19.796], [2.08, 3.022, 19.745], [2.047, 4.387, 17.586], [-0.004, 0.047, 21.865], [-0.001, 1.523, 23.944], [2.081, 2.998, 23.941], [2.087, 4.465, 21.851], [0.001, 0.045, 26.023], [0.005, 1.498, 28.115], [2.083, 2.978, 28.118], [2.081, 4.46, 26.036], [-0.003, 0.062, 30.228], [-0.035, 1.507, 32.338], [2.052, 2.971, 32.284], [2.075, 4.452, 30.205], [0.009, 5.889, 17.706], [0.012, 7.397, 19.759], [2.078, 8.876, 19.807], [2.067, 10.312, 17.73], [0.002, 5.927, 21.849], [0.002, 7.395, 23.937], [2.08, 8.866, 23.939], [2.084, 10.353, 21.877], [0.004, 5.94, 26.036], [0.007, 7.417, 28.118], [2.085, 8.894, 28.083], [2.083, 10.348, 26.004], [0.004, 5.928, 30.191], [0.009, 7.253, 32.358], [2.08, 8.682, 32.1], [2.081, 10.345, 30.175], [4.171, -0.069, 17.889], [4.161, 1.544, 19.835], [6.241, 3.016, 19.771], [6.256, 4.468, 17.692], [4.167, 0.055, 21.895], [4.167, 1.533, 23.957], [6.247, 3.003, 23.943], [6.241, 4.468, 21.864], [4.165, 0.04, 26.012], [4.163, 1.503, 28.082], [6.246, 2.966, 28.085], [6.247, 4.466, 26.026], [4.164, 0.062, 30.18], [4.181, 1.606, 32.193], [6.261, 3.034, 32.208], [6.255, 4.473, 30.131], [4.137, 5.84, 17.701], [4.152, 7.391, 19.741], [6.25, 8.858, 19.766], [6.274, 10.321, 17.694], [4.164, 5.943, 21.848], [4.164, 7.399, 23.942], [6.246, 8.87, 23.945], [6.24, 10.334, 21.857], [4.162, 5.936, 26.036], [4.157, 7.406, 28.123], [6.241, 8.881, 28.123], [6.245, 10.339, 26.03], [4.167, 5.917, 30.204], [4.174, 7.285, 32.347], [6.27, 8.724, 32.213], [6.242, 10.334, 30.231]]}, "run_times": ["r²SCAN+rVV10 relaxation of a strained layer in VASP, 2 runs (4 to 32 atoms): 53 to 3,016 s each on 16 vCPUs (AMD EPYC, Intel Xeon).", "r²SCAN and HSE06 levels of a strained layer in VASP, 2 runs (4 to 32 atoms): 90 to 2,294 s each on 16 vCPUs (AMD EPYC, Intel Xeon).", "r²SCAN levels of a strained layer, without and with spin–orbit coupling, in VASP, 2 runs (4 to 32 atoms): 52 to 995 s each on 16 vCPUs (AMD EPYC, Intel Xeon).", "r²SCAN relaxation of the superlattice in VASP (128 atoms): 4,548 s on 60 vCPUs (Intel Xeon)."]}